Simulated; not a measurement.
{"formula": "GeF2", "space_group": "P2_12_12_1", "property": "Seebeck coefficient against doping and temperature", "of": {"carriers": "electrons"}, "method": {"name": "Boltzmann equation at a constant relaxation time, on r²SCAN's bands with spin–orbit coupling and without rVV10", "program": "The DFT code and BoltzTraP2 26.3.1", "known_error": "In our only tests with gaps over 1 eV in r²SCAN, on three oxides and TiCoSb, whose gaps reach 2.2 eV, it fell short of all 14 measured coefficients, typically by a third. Our checks add no k-points between the lines that a note describes, so a value can occasionally be off by several times what they show, above all where many bands cross near an edge, as in a supercell."}, "notes": ["Each mass is that of one parabolic band with as many electrons and the same conductivity or Seebeck coefficient.", "The values without an axis are for grains of all orientations side by side.", "While one sign of carrier conducts, the coefficient depends on how the relaxation time changes with energy, and not on its length. The second set of values has scattering in proportion to the density of states, which in doped crystals missed measurements by more, nearly always falling short, and sometimes had the wrong sign.", "Doping only moves the Fermi level in the static crystal's bands, which is crude at 10²¹ per cm³. Phonon drag and polarons are left out, and whether the crystal can be so doped or so heated isn't calculated.", "The remaining notes are on the crystal's structure and ground state.", "The gap of a halide in r²SCAN+rVV10 is typically 25 to 35% too narrow, by our tests."], "values": {"net_doping_per_cm3": [1e+18, 1e+19, 1e+20, 1e+21], "seebeck_coefficient_microvolt_per_K": {"300 K": [-540, -345, -173, -68], "600 K": [-660, -463, -273, -126], "900 K": [-730, -532, -338, -165]}, "seebeck_coefficient_with_scattering_by_density_of_states_microvolt_per_K": {"300 K": [-454, -261, -104, -19], "600 K": [-569, -372, -187, -58], "900 K": [-638, -440, -249, -94]}, "seebeck_coefficient_by_axis_microvolt_per_K": {"a": {"300 K": [-532, -337, -164, -50], "600 K": [-642, -444, -253, -105], "900 K": [-708, -509, -315, -146]}, "b": {"300 K": [-540, -346, -174, -70], "600 K": [-659, -462, -271, -125], "900 K": [-728, -530, -335, -162]}, "c": {"300 K": [-546, -350, -178, -75], "600 K": [-675, -478, -288, -138], "900 K": [-748, -550, -354, -178]}}, "conductivity_over_relaxation_time_1e18_per_ohm_m_s": {"300 K": [0.026, 0.26, 2.5, 21], "600 K": [0.024, 0.24, 2.4, 21], "900 K": [0.022, 0.22, 2.2, 20]}, "conductivity_over_relaxation_time_by_axis_1e18_per_ohm_m_s": {"a": {"300 K": [0.018, 0.18, 1.7, 12], "600 K": [0.015, 0.15, 1.4, 11], "900 K": [0.012, 0.12, 1.2, 9.9]}, "b": {"300 K": [0.039, 0.39, 3.8, 31], "600 K": [0.036, 0.36, 3.5, 31], "900 K": [0.033, 0.33, 3.2, 30]}, "c": {"300 K": [0.021, 0.21, 2.1, 21], "600 K": [0.021, 0.21, 2.1, 21], "900 K": [0.021, 0.21, 2.1, 21]}}, "fermi_level_above_the_conduction_band_bottom_eV": {"300 K": [-0.09, -0.03, 0.05, 0.2], "600 K": [-0.25, -0.13, 0.0, 0.18], "900 K": [-0.44, -0.26, -0.07, 0.15]}, "conductivity_mass_in_electron_masses": {"300 K": [1.1, 1.1, 1.1, 1.3], "600 K": [1.2, 1.2, 1.2, 1.3], "900 K": [1.3, 1.3, 1.3, 1.4]}, "seebeck_mass_in_electron_masses": {"300 K": [1.4, 1.5, 1.6, 2.3], "600 K": [1.8, 1.8, 1.9, 2.4], "900 K": [2.1, 2.1, 2.1, 2.3]}, "highest_power_factor_over_relaxation_time_1e10_W_per_m_K2_s": {"300 K": 9.9, "600 K": 33, "900 K": 55}, "doping_at_that_power_factor_per_cm3": {"300 K": 1e+21, "600 K": 1e+21, "900 K": 1e+21}, "seebeck_coefficient_at_that_power_factor_microvolt_per_K": {"300 K": -68, "600 K": -126, "900 K": -165}, "with_a_coefficient_of_at_least_100_microvolt_per_K": {"highest_power_factor_over_relaxation_time_1e10_W_per_m_K2_s": {"300 K": 8.4}, "doping_at_that_power_factor_per_cm3": {"300 K": 2e+20}, "seebeck_coefficient_at_that_power_factor_microvolt_per_K": {"300 K": -120}}, "gap_of_these_bands_eV": 4.43}, "structure": {"cell": {"a": 4.458, "b": 5.118, "c": 8.02}, "sites": [["Ge", "4a", 0.2479, 0.0052, 0.1271], ["F", "4a", 0.0399, 0.5886, 0.5275], ["F", "4a", 0.0691, 0.2337, 0.2841]], "relaxed_in": "r²SCAN+rVV10", "starting_structure": "a measured one from the Crystallography Open Database"}, "ground_state": {"method": "r²SCAN+rVV10", "program": "dft", "energy_above_hull_meV_per_atom": 21, "magnetic_order": "none"}, "notes_on_the_results": {"notes": ["The bands have a gap of 4.43 eV, against a gap of 4.47 eV without spin–orbit coupling.", "Within 0.3 eV of their bottom, the conduction bands have minima at a point near k = (0, 0.36, 0) (2 valleys, with one spin), at a point near k = (0, 0.37, 0) (2 valleys, with one spin, 0.06 eV higher), at the zone-boundary point k = (0, 0.5, 0) (one valley, 0.19 eV higher) and at the zone-boundary point k = (0.5, 0.5, 0) (one valley, shared by 3 bands of one spin, 0.25 eV higher). Here k is in the reciprocal axes of the conventional cell. Valleys with a barrier of under 15 meV between them count as one. Where the coupling parts the spins, a valley that is named for a point may lie beside it. Where two bands cross, the interpolation can make the crossing look like a valley.", "The sums count the calculated bands' states within 1.2 eV of the band edges, with BoltzTraP2's limit on the Fermi function's argument (fd._FD_XMAX) set to 60. For the second set, our script finds the mean squared velocity at each energy in bins of 0.005 meV, on up to eight randomly shifted k-meshes.", "BoltzTraP2 interpolated the bands from 582 k-points that symmetry leaves distinct, and misses further points near the edges by about 3 meV. The crystal's lattice planes lie up to 8.0 Å apart, so each k-point near a band edge was put on a line of 16 across the zone, at right angles to those planes. As a check, the sums were repeated with lines of half as many, and with a Fourier series that is smoother from one line to the next, each time with other random shifts. That changes the given tables of Seebeck coefficients and conductivities by 3% or less, with a coefficient's size taken as at least 86 μV/K and at most 500.", "The highest power factor is sought among the dopings of 10¹⁷ to 10²¹ per cm³ that give the coefficient the carriers' own sign, and leave the Fermi level within 0.5 eV of the gap. At 300, 600 and 900 K it is still rising at one of those limits. At 300 K its coefficient is under 100 μV/K in size, so the carriers' own conduction of heat would leave a poor thermoelectric.", "The remaining notes are on the crystal's structure and ground state.", "Its volume ends 9% smaller than in the measured structure from which it began. The calculation leaves out thermal and zero-point expansion."]}, "run_times": {"this_property": ["r²SCAN single point, 2 runs (12 atoms): 8 s (48 k-points) and 17 s (224 k-points) on 4 vCPUs (AMD EPYC).", "r²SCAN single point with band energies, 2 runs (12 atoms, 48 k-points): 12 s (bands at 34 k-points) and 19 s (bands at 88 k-points) on 4 vCPUs (AMD EPYC).", "r²SCAN+SOC single point with band energies, 5 runs (12 atoms, 48 k-points): from 13 s (bands at 21 k-points) to 83 s (bands at 180 k-points) on 16 vCPUs, summing to 4.4 min.", "BoltzTraP2, band interpolation and Boltzmann transport, 3 runs (12 atoms, 16 bands): from 26 s (582 irreducible k-points) to 37 s (326 irreducible k-points) on 4 vCPUs (AMD EPYC), summing to 98 s.", "BoltzTraP2, band interpolation and search for valleys (12 atoms, 16 bands, 229 irreducible k-points): 3 s on 4 vCPUs (AMD EPYC).", "Together these used 81 vCPU-minutes."]}}